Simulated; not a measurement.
{"material": "amorphous SiO₂/largely crystalline HfO₂ with an oxide layer of 50% Ce and 50% Gd", "family": "dipole layers between amorphous silica and largely crystalline hafnia", "design": {"dopant": "Ce", "codopant": "Gd", "share": 50}, "added_cations_1e14_per_cm2": {"Ce": 3.63, "Gd": 3.63}, "method": "Learned potentials made this structure. NEP89 quenched the two films, and PET-MAD relaxed them, and then, with every mass set to 25 u, melted the middle of the stack at 5000 K, held it at 3200 K for 4.5 ps, cooled it to 1400 K in 9 ps and then to 100 K, and relaxed it. r²SCAN in VASP at 420 eV (PAW, Γ point, dipole correction) then relaxed it for up to 12 steps, towards 0.12 eV/Å. Atoms tagged 0 stayed where the potentials put them, and those tagged 2 moved as one body. A threshold shift is the vacuum step of a blank, which is the same stack with a layer of HfO₂, less this stack's. The learned potential is poor for open 4f shells, so it melted Y in place of Gd, and only the DFT relaxation tells the two apart. There Gd is trivalent, with its 4f electrons held in the core, so their levels are left out of the gap. Our DFT code has no PAW file of Eu, Gd or Yb with 4f in the core, so VASP calculated these cells. The undoped ones are our DFT code's.", "check_against_measurements": "This method missed its check: for six elements, differences between mean shifts were 0.32 V off, where 0.25 was allowed and predicting no change gives 0.44. That supports a large change's direction, and not its size. The other quantities are unchecked. No measured shift was compared for Ce. Measured with Gd alone, in other stacks: about −0.35 V from a cap of unknown dose, though +0.11 V without the gate's silicon overlayer (Caraveo-Frescas et al., Applied Physics Letters, 2012).", "limits": "There is no silicon channel, gate metal or fixed charge, and the layer was put at the interface by hand. The potentials have no explicit long-range electrostatics. PET-MAD's energies favour large dipoles more than r²SCAN's do, so it probably exaggerates differences between layers. The slab's free faces can set its gap. The melt's height is fixed by an assumed volume for each oxide, which the added thickness mostly repeats.", "note": "This is one small glass. Its step scatters from glass to glass by 0.6 to 1.2 V, depending on the layer, so only the mean of many is a prediction. A state's shares are of its weight inside VASP's PAW spheres, and another division would give other shares.", "zero_of_the_shifts": "The blank only adds HfO₂ to HfO₂, which should shift nothing, yet its vacuum step lies 0.26 ± 0.05 V from that of the stack with no layer, for an unknown cause. So the zero of these shifts is unsure by about that much, and those from the blank were mostly more negative than the measured ones.", "threshold_shift_of_all_cells_V": {"mean": -0.372, "standard_error": 0.061, "cells": 125, "mean_from_the_stack_with_no_layer": -0.116}, "r2SCAN": {"vacuum_step_hafnia_less_silica_eV": -0.683, "slab_gap_eV": 1.461, "highest_filled_state_shares": {"O": 0.7, "Si": 0.0, "Hf": 0.01, "Gd": 0.01, "Ce": 0.28}, "lowest_empty_state_shares": {"O": 0.01, "Si": 0.0, "Hf": 0.0, "Gd": 0.0, "Ce": 0.98}, "threshold_shift_V": -1.316, "largest_force_left_eV_per_angstrom": 1.609, "dopants": {"Ce": {"effective_coordination_number": 4.27, "oxygen_bond_angstrom": 2.165, "share_of_its_oxygens_on_Si": 0.27, "share_of_its_oxygens_on_Hf": 0.47}, "Gd": {"effective_coordination_number": 5.76, "oxygen_bond_angstrom": 2.288, "share_of_its_oxygens_on_Si": 0.14, "share_of_its_oxygens_on_Hf": 0.67}}, "Si_O_Si_bridges": 45, "oxygens_on_one_Si": 6, "O_O_bonds": 0}, "HSE06_on_that_structure": {"slab_gap_eV": 2.969}, "structure_from_the_learned_potentials": {"cell_angstrom": [10.5, 10.5, 29.0], "elements": "O O O O Si O O Si O O O Si O O Si O O Si O O O O O O O O O O Si O Si O Si O O Si O Si O O O O Si O Si O O Si O O Si Si Si O O Si O O O O O Si Si O Si Si O Si Si Si O O O O O O O O O O O Hf Hf O Hf Hf O O O O O O O O O O O O O Hf O Hf O Hf O O O Hf O O O O Hf O O O O O Hf O Hf O Hf Hf Hf Hf Hf Hf Hf Hf O O O Hf Hf O O Hf O O O Hf O Hf Gd Ce Ce O O O Gd O O O O O Ce Gd O O Ce O Gd O O O", "tags": "1011110101001111001100110100100110001000100101010101011100000001010010011121111122212121112221212222221212111222111122121121111121221222222211121111111111111111111111", "positions_angstrom": [[1.229, 2.134, 9.463], [8.316, 8.392, 5.239], [4.884, 5.724, 11.69], [1.993, 1.109, 11.783], [1.616, 2.5, 10.978], [7.453, 5.116, 11.761], [6.318, 6.711, 5.06], [4.253, 3.482, 10.02], [1.421, 1.264, 5.314], [6.598, 0.878, 9.82], [6.534, 1.057, 5.739], [5.37, 5.598, 5.752], [4.228, 10.346, 10.266], [4.257, 4.751, 9.072], [7.864, 0.092, 10.468], [9.138, 1.103, 10.307], [9.181, 1.003, 5.38], [1.27, 0.757, 8.611], [7.458, 10.261, 11.986], [8.262, 2.654, 12.182], [0.269, 9.429, 5.515], [5.67, 9.144, 5.547], [8.577, 7.336, 12.314], [3.988, 7.161, 9.432], [2.613, 5.385, 7.355], [6.651, 6.999, 10.237], [7.86, 4.992, 7.916], [8.038, 2.604, 7.097], [5.095, 7.006, 10.695], [3.978, 0.631, 5.515], [2.709, 4.539, 5.971], [9.119, 6.158, 9.902], [4.116, 9.618, 11.702], [3.137, 3.019, 6.268], [5.168, 0.045, 7.812], [8.206, 8.943, 8.139], [1.278, 10.051, 9.679], [0.126, 0.5, 5.898], [1.202, 4.577, 5.378], [2.591, 0.856, 7.684], [2.899, 3.46, 10.969], [9.595, 8.329, 7.56], [6.825, 8.054, 5.821], [4.967, 8.279, 11.673], [2.78, 1.459, 6.183], [4.377, 2.164, 9.109], [8.992, 4.563, 5.577], [7.998, 6.5, 11.063], [10.44, 6.802, 5.586], [5.557, 3.368, 10.974], [10.389, 5.257, 6.059], [1.357, 10.087, 11.307], [3.793, 6.082, 8.196], [0.03, 9.866, 12.079], [9.226, 3.602, 9.645], [5.969, 4.538, 12.043], [3.939, 5.173, 5.083], [8.042, 10.459, 7.573], [7.034, 8.044, 7.45], [0.086, 0.824, 7.51], [4.993, 6.322, 7.152], [9.786, 8.22, 5.945], [7.77, 4.099, 6.567], [8.201, 9.173, 9.726], [9.235, 4.966, 8.786], [5.1, 0.733, 9.247], [6.305, 4.276, 5.908], [5.329, 0.082, 6.189], [9.247, 2.614, 10.907], [7.97, 1.132, 6.462], [10.423, 5.112, 7.694], [2.555, 9.17, 11.892], [2.177, 7.016, 16.654], [2.252, 1.68, 18.602], [5.746, 7.076, 23.886], [4.806, 8.493, 18.065], [4.508, 3.625, 20.244], [4.858, 2.734, 17.681], [4.996, 10.494, 20.227], [9.708, 7.107, 20.269], [8.509, 1.824, 22.123], [1.789, 8.821, 23.512], [4.375, 0.073, 22.413], [4.149, 5.42, 18.255], [9.623, 3.575, 22.413], [0.489, 5.362, 19.855], [5.787, 5.319, 21.93], [8.081, 4.651, 14.821], [3.934, 2.161, 14.78], [9.748, 3.604, 20.319], [8.188, 7.071, 23.938], [2.936, 0.072, 23.937], [3.26, 5.323, 22.124], [1.147, 2.098, 14.389], [0.496, 7.074, 23.884], [10.102, 8.106, 17.924], [5.746, 3.572, 23.888], [0.538, 8.821, 21.927], [2.937, 3.572, 23.94], [1.788, 5.322, 23.512], [8.188, 0.072, 23.936], [7.041, 8.821, 23.513], [0.349, 5.05, 14.583], [1.789, 1.82, 23.512], [4.508, 7.106, 20.246], [0.537, 5.323, 21.926], [10.364, 0.056, 20.172], [0.536, 8.701, 19.649], [1.758, 6.915, 19.75], [3.26, 1.824, 22.124], [8.511, 8.822, 22.123], [8.508, 5.323, 22.122], [5.82, 5.342, 19.691], [10.133, 2.274, 18.291], [7.51, 8.938, 18.496], [8.406, 0.724, 14.267], [8.187, 3.574, 23.94], [5.787, 1.814, 21.93], [3.308, 7.341, 18.428], [0.536, 1.813, 21.928], [2.03, 5.317, 15.639], [7.518, 1.883, 18.172], [7.039, 1.82, 23.514], [5.868, 8.74, 19.701], [2.751, 0.92, 14.012], [8.38, 7.084, 18.596], [0.707, 1.946, 19.849], [0.958, 8.855, 16.413], [4.374, 3.574, 22.416], [3.25, 3.53, 18.568], [2.937, 7.072, 23.938], [5.788, 8.82, 21.93], [1.986, 3.885, 16.959], [9.625, 0.073, 22.411], [7.04, 5.322, 23.514], [3.26, 8.822, 22.123], [0.496, 3.574, 23.882], [4.375, 7.074, 22.413], [5.747, 0.073, 23.886], [0.496, 0.073, 23.884], [7.107, 3.768, 19.965], [8.521, 3.615, 18.561], [7.03, 6.952, 20.075], [9.625, 7.073, 22.411], [8.994, 9.299, 13.383], [9.655, 3.093, 14.144], [8.931, 6.485, 14.751], [7.94, 8.189, 15.11], [6.503, 1.86, 15.404], [9.761, 5.332, 18.259], [1.024, 1.717, 16.644], [10.25, 10.429, 16.595], [1.769, 3.843, 19.932], [4.469, 0.121, 12.926], [2.212, 10.284, 15.514], [0.214, 2.995, 11.646], [6.542, 1.452, 13.346], [8.192, 0.603, 16.566], [0.099, 8.04, 14.809], [7.201, 5.41, 17.991], [5.308, 3.667, 15.702], [1.99, 9.062, 18.336], [5.879, 1.901, 19.612], [9.403, 2.532, 16.026], [3.851, 5.035, 15.035], [5.887, 3.747, 13.44]]}, "structure_after_r2SCAN": {"cell_angstrom": [10.5, 10.5, 29.0], "elements": "O O O O Si O O Si O O O Si O O Si O O Si O O O O O O O O O O Si O Si O Si O O Si O Si O O O O Si O Si O O Si O O Si Si Si O O Si O O O O O Si Si O Si Si O Si Si Si O O O O O O O O O O O Hf Hf O Hf Hf O O O O O O O O O O O O O Hf O Hf O Hf O O O Hf O O O O Hf O O O O O Hf O Hf O Hf Hf Hf Hf Hf Hf Hf Hf O O O Hf Hf O O Hf O O O Hf O Hf Gd Ce Ce O O O Gd O O O O O Ce Gd O O Ce O Gd O O O", "tags": "1011110101001111001100110100100110001000100101010101011100000001010010011121111122212121112221212222221212111222111122121121111121221222222211121111111111111111111111", "positions_angstrom": [[1.234, 2.168, 9.412], [8.316, 8.392, 5.239], [4.94, 5.74, 11.69], [1.912, 1.149, 11.752], [1.593, 2.546, 10.926], [7.512, 5.091, 11.654], [6.318, 6.711, 5.06], [4.265, 3.482, 10.018], [1.421, 1.264, 5.314], [6.598, 0.869, 9.841], [6.534, 1.057, 5.739], [5.37, 5.598, 5.752], [4.206, 10.369, 10.271], [4.255, 4.747, 9.066], [7.867, 0.089, 10.499], [9.141, 1.106, 10.314], [9.181, 1.003, 5.38], [1.27, 0.757, 8.611], [7.493, 10.277, 12.022], [8.304, 2.621, 12.219], [0.269, 9.429, 5.515], [5.67, 9.144, 5.547], [8.516, 7.449, 12.176], [3.974, 7.156, 9.444], [2.613, 5.385, 7.355], [6.629, 7.025, 10.206], [7.86, 4.992, 7.916], [8.038, 2.604, 7.097], [5.091, 7.04, 10.706], [3.978, 0.631, 5.515], [2.709, 4.539, 5.971], [9.134, 6.18, 9.865], [4.084, 9.666, 11.722], [3.137, 3.019, 6.268], [5.168, 0.045, 7.812], [8.206, 8.943, 8.139], [1.214, 10.08, 9.713], [0.126, 0.5, 5.898], [1.202, 4.577, 5.378], [2.591, 0.856, 7.684], [2.907, 3.462, 10.973], [9.595, 8.329, 7.56], [6.825, 8.054, 5.821], [4.919, 8.308, 11.695], [2.78, 1.459, 6.183], [4.392, 2.168, 9.109], [8.992, 4.563, 5.577], [7.994, 6.516, 11.012], [10.44, 6.802, 5.586], [5.551, 3.366, 10.993], [10.389, 5.257, 6.059], [1.268, 10.104, 11.346], [3.793, 6.082, 8.196], [-0.02, 9.88, 12.188], [9.167, 3.593, 9.624], [6.036, 4.553, 12.009], [3.939, 5.173, 5.083], [8.042, 10.459, 7.573], [7.034, 8.044, 7.45], [0.086, 0.824, 7.51], [4.993, 6.322, 7.152], [9.786, 8.22, 5.945], [7.77, 4.099, 6.567], [8.198, 9.188, 9.723], [9.235, 4.966, 8.786], [5.108, 0.733, 9.251], [6.305, 4.276, 5.908], [5.329, 0.082, 6.189], [9.233, 2.62, 10.892], [7.97, 1.132, 6.462], [10.423, 5.112, 7.694], [2.516, 9.251, 11.941], [2.22, 7.487, 16.603], [2.142, 2.199, 18.551], [5.565, 7.634, 23.752], [4.714, 8.992, 17.954], [4.395, 4.162, 20.149], [4.734, 3.185, 17.643], [4.755, 11.042, 20.113], [9.54, 7.639, 20.144], [8.328, 2.383, 21.989], [1.608, 9.38, 23.378], [4.194, 0.631, 22.279], [4.045, 5.938, 18.224], [9.441, 4.133, 22.278], [0.343, 5.909, 19.723], [5.606, 5.877, 21.796], [8.172, 4.913, 15.008], [3.871, 2.389, 14.76], [9.574, 4.185, 20.176], [8.007, 7.629, 23.804], [2.755, 0.63, 23.802], [3.079, 5.881, 21.99], [1.148, 2.422, 14.203], [0.314, 7.632, 23.75], [10.0, 8.585, 17.862], [5.565, 4.13, 23.753], [0.357, 9.379, 21.793], [2.755, 4.13, 23.806], [1.607, 5.88, 23.378], [8.006, 0.63, 23.802], [6.86, 9.379, 23.379], [0.401, 5.389, 14.699], [1.608, 2.378, 23.378], [4.365, 7.691, 20.161], [0.356, 5.881, 21.792], [10.21, 0.613, 19.996], [0.416, 9.243, 19.564], [1.609, 7.44, 19.666], [3.078, 2.382, 21.989], [8.33, 9.38, 21.989], [8.327, 5.881, 21.988], [5.681, 5.897, 19.598], [10.086, 2.989, 18.086], [7.433, 9.646, 18.502], [8.117, 0.471, 14.442], [8.006, 4.132, 23.806], [5.606, 2.372, 21.796], [3.217, 7.857, 18.391], [0.355, 2.372, 21.794], [2.14, 5.804, 15.542], [7.494, 2.446, 18.106], [6.858, 2.379, 23.38], [5.702, 9.335, 19.606], [2.719, 1.164, 13.919], [8.196, 7.742, 18.524], [0.544, 2.507, 19.692], [0.96, 9.281, 16.398], [4.193, 4.132, 22.282], [3.144, 4.037, 18.508], [2.755, 7.63, 23.803], [5.606, 9.378, 21.796], [2.077, 4.356, 16.812], [9.444, 0.631, 22.277], [6.858, 5.88, 23.38], [3.078, 9.38, 21.989], [0.315, 4.132, 23.748], [4.193, 7.632, 22.279], [5.566, 0.632, 23.752], [0.314, 0.631, 23.75], [6.945, 4.35, 19.845], [8.371, 4.187, 18.466], [6.847, 7.547, 19.945], [9.444, 7.631, 22.277], [8.967, 9.095, 13.526], [9.703, 3.56, 13.979], [9.089, 6.538, 15.662], [8.008, 8.137, 15.656], [6.449, 2.067, 15.454], [9.669, 5.894, 18.017], [1.006, 2.161, 16.492], [10.293, 10.855, 16.705], [1.608, 4.407, 19.768], [4.426, 0.23, 12.906], [2.194, 10.573, 15.42], [0.206, 3.102, 11.567], [6.611, 1.414, 13.438], [8.152, 0.838, 16.699], [0.073, 8.249, 14.963], [7.165, 6.001, 17.873], [5.23, 3.886, 15.578], [1.912, 9.558, 18.309], [5.782, 2.398, 19.508], [9.424, 2.629, 15.709], [3.84, 5.344, 14.755], [6.024, 3.813, 13.437]]}, "run_times": ["melt and quench of 2 cells with the learned potential PET-MAD, 64 runs (166 atoms): 2,301 to 6,951 s each on 4 vCPUs (AMD EPYC, Intel Xeon).", "r²SCAN relaxation in VASP, 128 runs (166 atoms): 1,410 to 22,341 s each on 16 vCPUs (AMD EPYC, Intel Xeon).", "HSE06 single point in VASP, 4 runs (166 atoms): 1,555 to 2,785 s each on 16 vCPUs (AMD EPYC, Intel Xeon)."]}